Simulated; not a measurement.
{"material": "amorphous SiO₂/largely crystalline HfO₂ with an oxide layer of Hg, at 10.9×10¹⁴ cations/cm²", "family": "thinner and thicker dipole layers between amorphous silica and largely crystalline hafnia", "design": {"dopant": "Hg", "codopant": null, "share": 50, "cations": 12}, "added_cations_1e14_per_cm2": {"Hg": 10.88}, "method": "Learned potentials made this structure. NEP89 quenched the two films, and PET-MAD relaxed them, and then, with every mass set to 25 u, melted the middle of the stack at 5000 K, held it at 3200 K for 4.5 ps, cooled it to 1400 K in 9 ps and then to 100 K, and relaxed it. r²SCAN at 500 eV (PAW, Γ point, dipole correction) then relaxed it for up to 12 steps, towards 0.12 eV/Å. Atoms tagged 0 stayed where the potentials put them, and those tagged 2 moved as one body. The undoped stacks' and crystalline oxides' values were calculated beforehand in the DFT code, with the same PAW files. A threshold shift is the vacuum step of a blank, which is the same stack with a layer of HfO₂, less this stack's. The blank's layer has as many cations as this one. What HSE06 adds to the blank is taken from a blank with eight. No cell was tested for whether bonds still join the silica to the hafnia.", "check_against_measurements": "At this dose the method failed its check. With La, Al and Y, mean shifts from the blank were 0.37 V off, where predicting no shift gives 0.29, though the three came out in the measured order. From the stack with no layer, which wasn't the check's zero, they were 0.20 V off. The measured values were interpolated or scaled from other doses, and the other elements and quantities are unchecked at this one. No measured shift was compared for Hg.", "limits": "There is no silicon channel, gate metal or fixed charge, and the layer was put at the interface by hand. The potentials have no explicit long-range electrostatics. PET-MAD's energies favour large dipoles more than r²SCAN's do, so it probably exaggerates differences between layers. The slab's free faces can set its gap. The melt's height is fixed by an assumed volume for each oxide, which the added thickness mostly repeats.", "note": "This is one small glass. Its step scatters from glass to glass by 0.6 to 1.2 V, depending on the layer, so only the mean of many is a prediction. A state's shares are as the DFT code divides it among the atoms, and another division would give other shares.", "zero_of_the_shifts": "The blank only adds HfO₂ to HfO₂, which should shift nothing, yet its vacuum step lies 0.41 ± 0.05 V from that of the stack with no layer, for an unknown cause. So the zero of these shifts is unsure by about that much, and those from the blank were mostly more negative than the measured ones.", "r2SCAN": {"vacuum_step_hafnia_less_silica_eV": -1.388, "slab_gap_eV": 1.551, "highest_filled_state_shares": {"O": 0.92, "Si": 0.0, "Hf": 0.03, "Hg": 0.05}, "lowest_empty_state_shares": {"O": 0.52, "Si": 0.01, "Hf": 0.03, "Hg": 0.44}, "threshold_shift_V": -0.528, "largest_force_left_eV_per_angstrom": 0.418, "dopants": {"Hg": {"effective_coordination_number": 2.2, "oxygen_bond_angstrom": 2.075, "share_of_its_oxygens_on_Si": 0.41, "share_of_its_oxygens_on_Hf": 0.55}}, "Si_O_Si_bridges": 43, "oxygens_on_one_Si": 10, "O_O_bonds": 1}, "structure_from_the_learned_potentials": {"cell_angstrom": [10.5, 10.5, 30.0], "elements": "O Si Si Si O O O Si O O O Si Si O Si O Si Si Si O Si O O Si O O O Si Si O O O O O Si O O Si O O Si O O O O Si O O Si O O O O Si O Si O O O Si Si O O Si O O O O O O O O O O O O O O O Hf O O O Hf O O O Hf O O Hf O Hf O O O O Hf O O O Hf O O Hf O O Hf Hf Hf O O O Hf O Hf O O O O O Hf Hf Hf Hf O O O Hf Hf O O Hf O O O Hf Hf Hf O Hf O O O O O O Hg O Hg O Hg O Hg O Hg Hg O Hg O Hg Hg O Hg O Hg Hg O", "tags": "001111000001101110010001101001100011101001111100110101001111100011011110122121111112121212212111211222211221211221212212121221111222122211212221111111111111111111111111", "positions_angstrom": [[3.377, 3.662, 5.724], [4.443, 4.417, 6.708], [7.241, 6.635, 8.871], [3.06, 2.16, 17.579], [7.402, 7.482, 11.962], [3.973, 5.945, 12.032], [4.053, 10.207, 8.172], [3.452, 9.07, 7.17], [10.32, 10.194, 5.537], [0.429, 7.787, 6.821], [9.6, 4.135, 7.035], [4.138, 2.15, 13.467], [4.769, 0.271, 9.526], [0.727, 4.237, 5.08], [4.961, 4.67, 12.166], [4.03, 1.711, 9.681], [0.829, 8.237, 11.062], [1.226, 7.245, 8.169], [0.24, 4.218, 8.154], [9.158, 1.437, 13.328], [5.361, 7.169, 6.652], [0.87, 9.965, 7.992], [9.397, 2.346, 5.047], [8.305, 8.434, 11.0], [0.478, 1.401, 9.896], [4.699, 8.564, 6.266], [8.465, 1.949, 10.572], [9.644, 3.925, 5.448], [10.428, 0.563, 8.667], [1.599, 9.621, 11.298], [8.991, 10.403, 9.06], [4.219, 6.012, 6.585], [7.773, 5.666, 7.68], [6.551, 6.678, 5.66], [1.845, 3.323, 11.982], [4.585, 1.728, 17.896], [10.063, 3.82, 9.549], [0.819, 9.331, 6.492], [0.752, 6.697, 16.382], [2.749, 7.837, 8.007], [1.814, 3.294, 5.927], [8.158, 7.85, 9.474], [2.65, 2.106, 12.747], [4.112, 1.521, 14.951], [6.426, 5.139, 12.632], [2.515, 6.146, 12.753], [6.019, 4.172, 6.315], [0.948, 5.666, 8.265], [7.817, 0.539, 9.962], [6.376, 0.698, 9.282], [9.992, 1.498, 7.414], [9.791, 8.406, 11.593], [1.41, 1.772, 5.516], [3.905, 3.302, 9.712], [2.364, 9.515, 6.041], [7.235, 5.285, 6.17], [4.514, 3.745, 13.431], [2.478, 3.621, 10.496], [0.642, 7.826, 9.533], [10.006, 2.546, 10.533], [7.557, 5.865, 11.739], [4.112, 3.984, 8.232], [5.928, 7.349, 8.18], [10.37, 1.303, 5.833], [7.154, 5.636, 10.167], [0.276, 2.924, 11.893], [1.483, 3.366, 7.525], [7.674, 9.936, 11.168], [4.626, 9.671, 10.674], [8.983, 5.317, 12.25], [5.017, 3.893, 10.752], [8.346, 4.826, 5.054], [1.412, 1.44, 21.246], [3.236, 5.434, 23.136], [10.235, 0.183, 23.133], [10.044, 4.059, 19.082], [6.734, 7.961, 22.946], [3.938, 4.444, 19.957], [5.654, 9.098, 15.622], [3.368, 8.388, 20.794], [5.223, 9.367, 20.915], [6.627, 4.373, 19.312], [8.153, 6.826, 16.639], [10.236, 3.96, 24.522], [5.301, 6.366, 17.145], [8.484, 2.666, 24.893], [8.498, 1.572, 21.361], [1.485, 1.296, 23.415], [5.83, 8.35, 14.359], [4.984, 7.918, 24.901], [3.236, 3.958, 24.518], [8.742, 4.066, 21.111], [4.987, 1.296, 23.416], [2.781, 3.547, 16.797], [1.35, 6.657, 21.348], [6.924, 1.585, 19.423], [3.234, 2.707, 22.932], [8.238, 0.262, 18.597], [4.919, 1.871, 21.124], [1.489, 5.106, 24.952], [3.235, 0.18, 23.13], [8.485, 6.552, 23.433], [1.484, 2.666, 24.886], [9.306, 3.992, 16.042], [9.825, 7.666, 17.391], [8.486, 10.363, 24.949], [10.236, 5.436, 23.14], [6.863, 8.042, 20.87], [10.234, 9.216, 24.528], [1.488, 0.222, 19.155], [3.396, 10.009, 19.334], [4.985, 2.665, 24.888], [10.228, 2.711, 22.934], [10.222, 5.631, 20.687], [4.986, 5.105, 24.951], [6.684, 8.09, 17.138], [10.226, 7.963, 22.947], [8.483, 7.92, 24.908], [10.049, 6.83, 19.104], [6.734, 2.709, 22.933], [5.11, 6.746, 21.184], [8.485, 1.299, 23.418], [7.036, 2.974, 20.855], [4.988, 6.548, 23.429], [6.737, 3.958, 24.521], [6.253, 9.855, 18.249], [2.438, 2.217, 19.145], [1.15, 4.047, 21.054], [5.134, 0.489, 19.517], [3.235, 9.214, 24.525], [6.737, 5.434, 23.138], [1.486, 10.361, 24.946], [10.194, 2.568, 20.721], [4.984, 10.361, 24.947], [1.483, 7.92, 24.9], [8.487, 5.107, 24.953], [5.144, 5.817, 19.247], [2.915, 3.112, 20.904], [6.736, 9.214, 24.527], [3.541, 7.213, 19.182], [1.486, 6.549, 23.43], [6.736, 0.181, 23.133], [3.233, 7.959, 22.944], [8.489, 6.769, 21.345], [1.564, 9.286, 20.667], [8.136, 9.48, 20.234], [2.738, 6.91, 14.15], [1.068, 10.048, 15.768], [1.524, 7.007, 11.846], [5.137, 9.178, 12.57], [10.058, 1.107, 19.172], [4.091, 6.454, 15.526], [7.795, 1.539, 16.995], [7.974, 4.352, 17.653], [1.868, 4.655, 12.903], [0.876, 4.066, 17.487], [2.18, 7.013, 17.748], [5.227, 1.367, 12.538], [8.944, 1.518, 15.317], [2.105, 0.897, 17.221], [7.184, 1.472, 12.96], [1.281, 10.131, 13.254], [8.491, 9.253, 17.257], [10.047, 8.946, 20.93], [0.651, 9.288, 17.885], [9.15, 4.77, 14.184], [5.888, 1.23, 15.997], [6.653, 7.272, 19.054]]}, "structure_after_r2SCAN": {"cell_angstrom": [10.5, 10.5, 30.0], "elements": "O Si Si Si O O O Si O O O Si Si O Si O Si Si Si O Si O O Si O O O Si Si O O O O O Si O O Si O O Si O O O O Si O O Si O O O O Si O Si O O O Si Si O O Si O O O O O O O O O O O O O O O Hf O O O Hf O O O Hf O O Hf O Hf O O O O Hf O O O Hf O O Hf O O Hf Hf Hf O O O Hf O Hf O O O O O Hf Hf Hf Hf O O O Hf Hf O O Hf O O O Hf Hf Hf O Hf O O O O O O Hg O Hg O Hg O Hg O Hg Hg O Hg O Hg Hg O Hg O Hg Hg O", "tags": "001111000001101110010001101001100011101001111100110101001111100011011110122121111112121212212111211222211221211221212212121221111222122211212221111111111111111111111111", "positions_angstrom": [[3.377, 3.662, 5.724], [4.443, 4.417, 6.708], [7.23, 6.636, 8.865], [2.096, 3.24, 17.701], [7.275, 7.551, 11.935], [3.777, 6.039, 12.35], [4.053, 10.207, 8.172], [3.452, 9.07, 7.17], [10.32, 10.194, 5.537], [0.429, 7.787, 6.821], [9.6, 4.135, 7.035], [3.997, 2.151, 13.464], [4.759, 0.328, 9.497], [0.727, 4.237, 5.08], [4.789, 4.771, 12.256], [4.04, 1.77, 9.715], [0.741, 8.064, 11.094], [1.226, 7.245, 8.169], [0.24, 4.218, 8.154], [8.981, 1.48, 13.969], [5.361, 7.169, 6.652], [0.87, 9.965, 7.992], [9.397, 2.346, 5.047], [8.23, 8.467, 10.993], [0.455, 1.379, 9.92], [4.699, 8.564, 6.266], [8.421, 1.95, 10.61], [9.644, 3.925, 5.448], [10.428, 0.563, 8.667], [1.72, 9.248, 11.564], [8.976, 10.43, 9.07], [4.219, 6.012, 6.585], [7.773, 5.666, 7.68], [6.551, 6.678, 5.66], [1.75, 3.237, 11.93], [3.594, 2.718, 17.928], [10.044, 3.796, 9.538], [0.819, 9.331, 6.492], [-0.168, 7.909, 16.394], [2.749, 7.837, 8.007], [1.814, 3.294, 5.927], [8.136, 7.856, 9.472], [2.632, 2.016, 12.565], [3.643, 1.761, 14.996], [6.27, 5.256, 12.623], [2.198, 6.042, 12.809], [6.019, 4.172, 6.315], [0.948, 5.666, 8.265], [7.788, 0.563, 9.962], [6.36, 0.735, 9.258], [9.992, 1.498, 7.414], [9.721, 8.429, 11.583], [1.41, 1.772, 5.516], [3.81, 3.354, 9.716], [2.364, 9.515, 6.041], [7.235, 5.285, 6.17], [4.466, 3.71, 13.434], [2.332, 3.604, 10.433], [0.617, 7.871, 9.51], [9.95, 2.529, 10.526], [7.422, 5.934, 11.731], [4.112, 3.984, 8.232], [5.928, 7.349, 8.18], [10.37, 1.303, 5.833], [7.099, 5.646, 10.158], [0.171, 2.854, 11.918], [1.483, 3.366, 7.525], [7.627, 9.974, 11.171], [4.618, 9.713, 10.615], [8.837, 5.423, 12.312], [4.796, 4.079, 10.797], [8.346, 4.826, 5.054], [0.371, 2.577, 21.378], [2.194, 6.564, 23.254], [9.192, 1.313, 23.251], [9.085, 5.238, 19.176], [5.692, 9.091, 23.064], [2.92, 5.481, 20.086], [5.072, 9.472, 15.415], [2.274, 9.42, 20.894], [4.152, 10.42, 20.99], [5.598, 5.394, 19.414], [7.243, 7.783, 16.956], [9.193, 5.09, 24.64], [4.293, 7.354, 17.329], [7.441, 3.796, 25.011], [7.469, 2.668, 21.468], [0.443, 2.426, 23.534], [4.909, 8.462, 14.405], [3.942, 9.048, 25.02], [2.194, 5.088, 24.637], [7.707, 5.16, 21.169], [3.944, 2.425, 23.534], [1.909, 4.666, 16.962], [0.366, 7.808, 21.455], [5.878, 2.584, 19.54], [2.191, 3.837, 23.051], [7.25, 1.316, 18.752], [3.872, 2.921, 21.22], [0.447, 6.236, 25.071], [2.193, 1.31, 23.248], [7.443, 7.682, 23.551], [0.442, 3.796, 25.005], [8.593, 4.873, 16.243], [8.926, 8.818, 17.498], [7.443, 11.492, 25.068], [9.194, 6.566, 23.258], [5.8, 9.107, 20.999], [9.192, 10.345, 24.647], [0.436, 1.27, 19.228], [2.341, 11.022, 19.356], [3.943, 3.795, 25.006], [9.185, 3.841, 23.053], [9.218, 6.764, 20.791], [3.943, 6.235, 25.07], [5.734, 9.055, 17.285], [9.184, 9.092, 23.065], [7.44, 9.049, 25.026], [9.145, 7.993, 19.225], [5.692, 3.839, 23.052], [4.062, 7.816, 21.323], [7.442, 2.429, 23.537], [5.985, 4.02, 20.941], [3.945, 7.677, 23.548], [5.694, 5.088, 24.639], [5.222, 10.88, 18.292], [1.462, 3.239, 19.242], [0.134, 5.165, 21.154], [4.083, 1.499, 19.598], [2.193, 10.344, 24.643], [5.695, 6.564, 23.256], [0.444, 11.491, 25.065], [9.161, 3.692, 20.84], [3.942, 11.491, 25.066], [0.44, 9.049, 25.018], [7.445, 6.237, 25.072], [4.136, 6.848, 19.388], [1.878, 4.166, 21.022], [5.693, 10.343, 24.646], [2.529, 8.249, 19.287], [0.443, 7.678, 23.548], [5.694, 1.311, 23.251], [2.191, 9.089, 23.063], [7.473, 7.882, 21.462], [0.52, 10.444, 20.814], [7.078, 10.552, 20.364], [1.978, 6.888, 14.147], [1.108, 11.118, 15.69], [1.226, 6.627, 11.671], [4.687, 9.204, 12.541], [9.03, 2.233, 19.286], [3.191, 6.968, 15.7], [6.95, 2.714, 17.186], [7.11, 5.492, 17.803], [1.82, 4.47, 12.971], [0.007, 5.198, 17.669], [1.259, 8.139, 17.77], [5.168, 1.249, 12.778], [8.389, 2.351, 15.714], [1.037, 2.067, 17.228], [7.106, 1.345, 13.301], [1.419, 9.953, 13.454], [7.488, 10.318, 17.356], [9.008, 10.051, 21.034], [-0.354, 10.424, 17.999], [8.753, 5.247, 14.294], [5.198, 2.203, 16.208], [5.646, 8.281, 19.219]]}, "run_times": ["melt and quench of 2 cells with the learned potential PET-MAD, 64 runs (168 atoms): 2,185 to 7,542 s each on 4 vCPUs (AMD EPYC, Intel Xeon).", "r²SCAN relaxation, 117 runs (168 atoms): 182 to 1,627 s each on 16 vCPUs (AMD EPYC, Intel Xeon).", "HSE06 single point, 3 runs (168 atoms): 560 to 1,955 s each on 16 vCPUs (AMD EPYC, Intel Xeon)."]}